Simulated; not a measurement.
{"material": "amorphous Bi₃₉Ta₃₃Hf₂₈ oxide", "nominal_atomic_percent": {"Bi": 13.13, "Hf": 9.43, "O": 66.33, "Ta": 11.11}, "how_its_cells_were_made": "The learned potential PET-MAD-S 1.6 cooled 6 melts of about 99 atoms (starting temperature 4400 to 4500 K) at 97 to 99 K/ps, with its pressure corrected to DFT's, to 45% of their starting temperature, and then to 300 K in a few ps. VASP, in r²SCAN+rVV10 without spin, then relaxed each glass's atoms and volume at 0 K. Springs kept the hot anions from pairing. So fast a quench leaves more disorder than a real glass has, and the composition may really crystallise or unmix.", "cell": "Number 5 of 6. One cell's values scatter about the glass's.", "atoms_in_the_cell": {"Bi": 13, "Hf": 10, "O": 67, "Ta": 11}, "structure": {"method": "A learned potential's quench, last relaxed in r²SCAN+rVV10 by our DFT code.", "cubic_cell_side_angstrom": 11.127, "positions_angstrom": {"Bi": [[8.79, 0.07, 2.43], [3.94, 8.58, 5.79], [4.36, 7.2, 9.05], [0.83, 6.05, 0.39], [6.41, 8.41, 3.28], [7.08, 9.13, 10.86], [8.28, 1.92, 5.99], [2.55, 3.64, 4.05], [8.23, 5.12, 8.48], [1.43, 0.62, 3.26], [6.8, 2.97, 2.34], [5.25, 11.1, 8.31], [7.39, 5.35, 4.86]], "Hf": [[7.29, 8.3, 7.23], [2.31, 1.21, 6.94], [10.01, 8.09, 2.83], [10.52, 9.16, 11.06], [8.91, 0.34, 9.28], [6.53, 2.5, 10.17], [3.51, 2.58, 0.86], [5.13, 1.12, 4.92], [2.57, 8.87, 0.94], [1.11, 7.55, 8.4]], "O": [[2.46, 11.07, 8.56], [2.45, 8.5, 3.09], [1.82, 5.64, 8.74], [2.11, 2.39, 2.36], [1.25, 10.11, 0.02], [6.42, 4.21, 9.07], [9.45, 0.34, 7.29], [2.71, 3.72, 10.46], [6.93, 0.56, 9.76], [4.52, 9.35, 0.79], [4.72, 1.68, 2.81], [6.72, 10.55, 1.57], [3.0, 6.77, 1.17], [8.93, 8.99, 6.25], [4.55, 5.51, 7.57], [2.89, 3.22, 7.46], [10.66, 3.52, 1.45], [0.93, 1.96, 8.42], [6.17, 7.83, 5.34], [9.66, 0.41, 4.64], [4.89, 3.04, 5.67], [5.03, 2.24, 8.68], [10.14, 6.09, 1.83], [10.47, 9.96, 1.96], [6.5, 0.75, 6.62], [10.47, 1.36, 10.59], [0.16, 8.78, 7.02], [0.39, 3.29, 4.16], [5.13, 10.47, 3.79], [10.79, 8.9, 4.58], [3.17, 6.61, 5.06], [7.89, 9.6, 8.68], [6.5, 5.1, 2.1], [8.43, 6.58, 6.31], [0.56, 7.97, 1.34], [8.61, 4.9, 10.93], [8.62, 4.36, 2.55], [1.31, 5.45, 2.94], [7.08, 1.58, 4.28], [4.72, 6.7, 2.88], [4.03, 0.24, 6.48], [10.51, 6.46, 4.29], [5.4, 9.0, 7.42], [2.14, 1.39, 11.03], [9.23, 4.28, 4.9], [8.84, 10.39, 11.09], [4.85, 1.1, 0.32], [10.88, 7.45, 9.97], [0.93, 0.11, 6.04], [2.88, 10.8, 2.04], [8.53, 2.5, 9.29], [10.74, 10.31, 9.33], [4.43, 5.65, 10.46], [2.75, 1.5, 4.79], [7.02, 4.07, 6.7], [2.4, 7.98, 10.1], [8.0, 2.37, 0.62], [11.02, 3.99, 9.79], [8.14, 6.92, 3.18], [3.69, 4.36, 2.09], [8.39, 9.37, 3.36], [8.82, 7.93, 0.78], [11.04, 6.3, 7.17], [7.12, 6.92, 8.64], [6.47, 6.93, 0.66], [2.89, 7.89, 7.49], [5.4, 3.56, 0.48]], "Ta": [[5.14, 3.78, 7.44], [10.43, 4.61, 3.35], [9.79, 3.1, 10.98], [4.83, 5.62, 1.11], [2.8, 6.71, 3.24], [10.22, 7.41, 5.96], [4.86, 11.01, 1.84], [10.36, 10.4, 5.97], [1.13, 0.45, 9.83], [8.12, 6.01, 1.32], [1.7, 3.81, 8.95]]}}, "density": {"method": "The volume that VASP's r²SCAN+rVV10 gave after the learned potential's quench.", "known_error": "It was 4% from the measured density (root mean square) in 45 oxide glasses and dense films.", "g_per_cm3": 9.12}, "thermal_conductivity": {"method": "Calculated by the harmonic theory of Allen and Feldman, in r²SCAN+rVV10 without spin, by our plane-wave PAW DFT code. That relaxed the cell's atoms again at its volume, to 0.003 eV/Å, and found its force constants by perturbation theory, at 500 eV and Γ. They were interpolated to 4×4×4 wavevectors, with the long-ranged forces of the Born charges. A mode's diffusivity sums its couplings to the others by the heat flux, and we gave that sum's delta function a Gaussian's standard deviation of 1 meV, which is four spacings of the lower half of the modes. The modes have Bose–Einstein statistics, and the structure is frozen at every temperature. Anharmonicity, the long free paths of sound waves, any electrons' heat and a film's interfaces are left out.", "known_error": "It usually reads low, and it failed its check on films. For about 55 bulk oxide glasses at room temperature, it gave a median 0.8 of the measured value, and 0.65 to 1.1 for eight in ten. About a quarter of those were measured as diffusivities, which we multiplied by our own heat capacities. For 19 oxide and nitride films the median was 0.8 too, but that range was 0.5 to 1.6, and it predicted the changes between one laboratory's films no better than assuming none. In–Zn and In–Ga–Zn oxides read 0.45 to 0.75, and no oxide of Hf or Zr could be checked. Other temperatures are nearly unchecked, and the cold values can be much lower still, as Si₃N₄'s was at 100 K.", "at_300_k_w_per_m_k": 0.717, "along_x_y_and_z_at_300_k_w_per_m_k": [0.72, 0.72, 0.71], "by_temperature_w_per_m_k": {"100 K": 0.346, "150 K": 0.48, "200 K": 0.585, "250 K": 0.661, "300 K": 0.717, "400 K": 0.785, "500 K": 0.824, "600 K": 0.846}}, "dielectric_response": {"method": "Perturbation theory in r²SCAN+rVV10 by our DFT code, on a shifted 2×2×2 mesh, with the ions' part from the harmonic modes at Γ. One soft mode can dominate that part in a cell.", "known_error": "These weren't themselves checked against measurements. In 356 oxide cells both constants were a median 2% above those of a method in VASP, whose static constant erred by about 25% against measured oxides. That one was 1.6 to 1.8 times too high for five of nine films with much La or Zr, and only 0.4 to 0.6 of the four highest measured constants, those of Nb₂O₅, SrTa₂O₆, LaLuO₃ and a bismuth borate.", "electronic_dielectric_constant": 5.0, "static_dielectric_constant": 27.9, "mean_born_charges_e": {"Bi": 4.35, "Hf": 5.16, "O": -2.58, "Ta": 5.89}}, "run_times": ["r²SCAN+rVV10 relaxation, perturbation theory with a field and Allen–Feldman sums in our DFT code (101 atoms): 767 s on 16 vCPUs (AMD EPYC)."]}